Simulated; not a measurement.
{"formula": "RbI2", "space_group": "I4/mmm", "property": "spin–orbit splittings at the band edges", "method": {"name": "r²SCAN with spin–orbit coupling", "program": "dft", "known_error": "In our tests on 11 semiconductors with no atom heavier than tellurium, r²SCAN's split-off energies were typically 5% under the measured ones (in Carrier and Wei, arXiv:cond-mat/0403409), while its gaps are usually too narrow, and its spin splittings have had only one test against measurement (Sakano et al., arXiv:1205.3005)."}, "notes": ["The bands, and so the gap, were made self-consistent with spin–orbit coupling, with no atom moved.", "The crystal has an inversion, which with time reversal keeps every level twofold, so no band's spins are split.", "Coordinates of k are in the reciprocal axes of the conventional cell.", "The remaining notes are on the crystal's structure and ground state.", "The gap of a halide in r²SCAN+rVV10 is typically 25 to 35% too narrow, by our tests.", "With spin–orbit coupling a gap in r²SCAN+rVV10 is usually too narrow, so it needn't be nearer the real one than the gap without."], "structure": {"cell": {"a": 4.835, "c": 24.19}, "sites": [["Rb", "4e", 0, 0, 0.145], ["I", "4e", 0, 0, 0.3051], ["I", "4e", 0, 0, 0.4403]], "relaxed_in": "r²SCAN+rVV10", "starting_structure": "a calculated one, made by putting other elements into a structure from the Materials Project or the Crystallography Open Database and relaxing it with the learned potential PET-OMat"}, "values": {"r²SCAN_gap_without_the_coupling_eV": 1.68, "r²SCAN_gap_with_the_coupling_eV": 1.53, "valence_top_at": "zone-boundary point k = (0, 0, 1)", "conduction_bottom_at": "zone-boundary point k = (0, 0, 1)", "valence_spin_splitting_meV": 0, "valence_spin_splitting_coefficient_α_eV_Å": 0, "conduction_spin_splitting_meV": 0, "conduction_spin_splitting_coefficient_α_eV_Å": 0}, "ground_state": {"method": "r²SCAN+rVV10", "program": "dft", "energy_above_hull_meV_per_atom": 35, "magnetic_order": "none"}, "notes_on_the_results": {"notes": ["Without the coupling, neither edge is a threefold level that lies clear of the other bands, so no split-off energy is given."]}, "run_times": {"this_property": ["r²SCAN single point, 2 runs (6 atoms): 5 s (49 k-points) and 9 s (128 k-points) on 4 vCPUs (Intel Xeon).", "r²SCAN single point with band energies, 2 runs (6 atoms, 49 k-points): 12 s (bands at 21 k-points) and 14 s (bands at 50 k-points) on 4 vCPUs (Intel Xeon).", "r²SCAN+SOC single point with band energies (6 atoms, 49 k-points, with a search for the band edges over many further k-points): 8 s on 16 vCPUs (AMD EPYC).", "Together these used 4.8 vCPU-minutes."]}}